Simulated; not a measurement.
{"formula": "Hf4CoPdP2", "space_group": "Pm", "property": "relaxed structure and formation energy", "method": {"name": "r²SCAN", "program": "dft", "known_error": "On magnetic metals in our tests, it missed measured formation enthalpies by 0.08 eV per atom and volumes by 2% on average. Its competing phases and elements may have used any of our builds. Put on one zero, their energies agreed within 0.13 meV per atom in nine of ten, but about one magnetic run in fifty ended in another state."}, "notes": ["A learned potential took the relaxation's first steps, and DFT finished it. No distortion of lower symmetry was looked for, except any that an order of spins or orbitals brings, so the crystal may be unstable against one.", "The values with spin–orbit coupling rest on a further run, with no atom moved and the spins started along c. All the others leave it out.", "The hull is built from a list of measured and predicted phases of these elements, in the same method. Most of those were relaxed by a learned potential and then loosely by DFT, which in a few left the potential's cell as it was.", "In our tests the cohesive energies of 22 transition metals missed by 0.4 eV per atom on average, and a compound carries its elements' errors in proportion.", "The states at the Fermi level are averaged over about 0.1 eV.", "A label such as Hf1 counts that element's sites, in the structure's order.", "Our list of phases has no other structure of this formula, so none was compared.", "r²SCAN puts the magnetic metals Cr, Fe and Co too low in energy beside many of their compounds, so one that has been made can seem unstable, most of all where that element is among its competing phases. In our tests, the formation energies of CoSb, Co₂P, Zr₂Co, HfCo₂, FeGe, FeSi and Cr₃Si lay about 0.1 to 0.2 eV per atom above measured ones, but those of Pt's alloys with Cr or Fe (CrPt₃, FePt, FePt₃ and Fe₃Pt) lay about as far below."], "caution": "Some of these results are doubtful; see the notes after them.", "structure": {"cell": {"a": 5.229, "b": 3.625, "c": 7.554, "beta": 109.54}, "sites": [["Hf", "1a", 0, 0, 0], ["Hf", "1a", 0.4961, 0, 0.5236], ["Hf", "1b", 0.0685, 0.5, 0.6685], ["Hf", "1b", 0.5577, 0.5, 0.1444], ["Co", "1a", 0.4197, 0, 0.8802], ["Pd", "1b", 0.1425, 0.5, 0.2929], ["P", "1a", 0.8964, 0, 0.3876], ["P", "1b", 0.6375, 0.5, 0.7969]], "relaxed_in": "r²SCAN", "before_relaxation": {"source": "a calculated one from the Open Quantum Materials Database", "space_group": "Pm", "cell": {"a": 5.238, "b": 3.64, "c": 7.538, "beta": 109.75}, "sites": [["Hf", "1a", 0, 0, 0], ["Hf", "1a", 0.4987, 0, 0.5247], ["Hf", "1b", 0.0671, 0.5, 0.6698], ["Hf", "1b", 0.5564, 0.5, 0.145], ["Co", "1a", 0.4223, 0, 0.8817], ["Pd", "1b", 0.1426, 0.5, 0.2936], ["P", "1a", 0.8971, 0, 0.3881], ["P", "1b", 0.6379, 0.5, 0.7977]]}}, "values": {"formation_energy_eV_per_atom": -0.951, "energy_above_hull_meV_per_atom": 80, "cohesive_energy_eV_per_atom": 6.08, "band_gap_eV": 0.0, "states_at_fermi_level_per_eV_per_atom": 0.51, "unenhanced_sommerfeld_coefficient_mJ_per_K2_per_mol_of_atoms": 1.2, "density_g_per_cm3": 11.58, "volume_Å3_per_atom": 16.87, "magnetic_order": "antiferromagnetic", "kind_of_order_is_decided_in_this_method": true, "net_moment_μB_per_formula_unit": 0.0, "formation_energy_with_spin_orbit_eV_per_atom": -0.952, "band_gap_with_spin_orbit_eV": 0.0, "states_at_fermi_level_with_spin_orbit_per_eV_per_atom": 0.51, "dimensions_of_bonding": 3, "is_polar": true, "nearest_neighbours_Å": {"Co–P": 2.34, "Pd–P": 2.46, "Hf–Co": 2.61, "Hf–P": 2.62}, "neighbours": {"Hf1": "2 Co at 2.64 and 2.86 Å, 3 P (2 at 2.70 and 1 at 3.15 Å), 2 Pd at 2.76 Å and 9 Hf at 3.21 to 3.68 Å", "Hf2": "4 P (1 at 2.62, 2 at 2.66 and 1 at 2.96 Å), 2 Pd at 2.75 Å, 1 Co at 2.85 Å and 9 Hf at 3.33 to 3.68 Å", "Hf3": "2 Co at 2.69 Å, 4 P (2 at 2.71, 1 at 2.74 and 1 at 2.80 Å), 1 Pd at 2.99 Å and 9 Hf at 3.21 to 3.65 Å", "Hf4": "2 Co at 2.61 Å, 2 Pd at 2.76 and 2.88 Å, 3 P (2 at 2.76 and 1 at 2.79 Å) and 9 Hf at 3.29 to 3.65 Å", "Co": "2 P at 2.34 Å (102° apart) and 7 Hf at 2.61 to 2.86 Å", "Pd": "2 P at 2.46 Å (95° apart) and 7 Hf at 2.75 to 2.99 Å", "P1": "2 Pd at 2.46 Å and 7 Hf at 2.62 to 3.15 Å", "P2": "2 Co at 2.34 Å (102° apart) and 7 Hf at 2.66 to 2.80 Å"}, "shortest_distances_of_other_pairs_Å": {"Co–Co": 3.62, "Pd–Pd": 3.62}, "lowest_mixture_of_other_formulas": [{"formula": "Hf5CoP3", "space_group": "Pnma", "share_of_atoms": 0.75, "formation_energy_eV_per_atom": -1.133, "structure_is_from": "the Materials Project"}, {"formula": "HfPd3", "space_group": "P6_3/mmc", "share_of_atoms": 0.167, "formation_energy_eV_per_atom": -0.881, "structure_is_from": "the Materials Project"}, {"formula": "HfCo", "space_group": "Pm-3m", "share_of_atoms": 0.083, "formation_energy_eV_per_atom": -0.412, "structure_is_from": "the Materials Project"}], "energy_above_that_mixture_meV_per_atom": 80}, "notes_on_the_results": {"notes": ["Through their 3 P, Hf1 and Hf4 each share edges with 3 Hf, and corners with 12 Hf (Hf–P–Hf 72 to 159°). Through their 4 P, Hf2 and Hf3 each share edges with 5 Hf, and corners with 14 Hf (Hf–P–Hf 72 to 159°). That count leaves out Co and Pd.", "The formation energy is relative to hcp Hf, ferromagnetic fcc Co (lower in r²SCAN than its usual form), fcc Pd (ferromagnetic in r²SCAN, unlike the real metal; the moments lower that metal by about 10 meV per Pd atom) and black P (measured enthalpies usually start from red P or else from white P, which lies higher).", "DFT often gives a metal weak moments that the real one lacks, so this one's may not be real."]}, "run_times": {"relaxation_and_ground_state": ["The learned potential PET-OMat, first guess at the structure, which DFT may not use (8 atoms): 8 s on 4 vCPUs (AMD EPYC).", "r²SCAN single point, 7 runs (8 atoms): from 14 s (360 k-points, light settings) to 47 s (392 k-points, light settings) on 4 vCPUs, summing to 4.3 min.", "r²SCAN single point, 12 runs: from 14 s (8 atoms, 768 k-points) to 3.1 min (32 atoms, 98 k-points, spin-polarised, light settings) on 16 vCPUs, summing to 16 min.", "r²SCAN relaxation, 3 runs: from 19 s (8 atoms, 270 k-points, 6 steps) to 2.1 min (16 atoms, 144 k-points, spin-polarised, 5 steps) on 16 vCPUs (Intel Xeon), summing to 3.0 min.", "r²SCAN single point with band energies (16 atoms, 384 k-points, bands at 298 k-points, spin-polarised): 6.8 min on 16 vCPUs (Intel Xeon).", "r²SCAN single point with density of states (16 atoms, 75 k-points, 600-point k-mesh for the density of states, spin-polarised): 60 s on 16 vCPUs (AMD EPYC).", "r²SCAN+SOC single point with density of states (16 atoms, 75 k-points, 600-point k-mesh for the density of states): 4.0 min on 16 vCPUs (Intel Xeon).", "Together these used 8.6 vCPU-hours."]}}